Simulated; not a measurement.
{"formula": "NiTeO2", "space_group": "R-3m", "property": "altermagnetism and spin splitting", "method": {"name": "r²SCAN+U (U = 2.4 eV on Ni)", "program": "dft", "known_error": "Its classing of a given order agreed with a second analysis for all 137 antiferromagnets in our tests, so it is as sure as the calculated order and structure."}, "notes": ["These values belong to the calculated collinear order, which may well not be the real one, and another order would have others.", "The values leave out spin–orbit coupling.", "The remaining notes are on the crystal's structure and ground state.", "r²SCAN+U can choose the wrong magnetic order, or give one to a crystal that really has none."], "caution": "The crystal's structure or ground state is in some doubt; see the notes after the results.", "structure": {"cell": {"a": 3.156, "c": 18.549}, "sites": [["Ni", "3a", 0, 0, 0], ["Te", "3b", 0, 0, 0.5], ["O", "6c", 0, 0, 0.3892]], "relaxed_in": "r²SCAN+U (U = 2.4 eV on Ni)", "starting_structure": "a calculated one from the Alexandria database"}, "values": {"is_altermagnet": false, "largest_spin_moment_within_a_sphere_μB": 1.69}, "ground_state": {"method": "r²SCAN+U", "program": "dft", "energy_above_hull_meV_per_atom": 202, "magnetic_order": "antiferromagnetic", "kind_of_order_is_decided_in_this_method": false}, "notes_on_the_results": {"notes": ["In the calculated order, spins are parallel out to 6.31 Å, and opposed in all of the Ni–Ni pairs at 6.45 Å and in all at 7.18 Å. The real crystal's pattern can be another.", "It isn't an altermagnet, since a translation takes one spin's atoms to the other's, which makes the two spins' bands the same at every k-point. None of the orders that were searched is one.", "The remaining notes are on the crystal's structure and ground state.", "The magnetic order is undecided, since the lowest states are too close to rank with confidence.", "The crystal comes out as a metal with its U, which suits insulators: a U favours moments, and an order of charges or orbitals that would open a gap can be missed."]}}